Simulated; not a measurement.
{"formula": "NaCu2TaSe4", "space_group": "P-42m", "property": "band gap", "method": {"name": "HSE06, without phonons or spin–orbit coupling, but for the values that name the coupling", "program": "dft", "known_error": "In our tests on nine compounds of Cu with an early transition metal, HSE06 was usually too wide, by 0.3 eV on average, and in two such oxides of Ag it was within 0.25."}, "notes": ["The change that spin–orbit coupling makes to the gap is from HSE06 made self-consistent with it."], "structure": {"cell": {"a": 5.631, "c": 6.999}, "sites": [["Na", "1a", 0, 0, 0], ["Cu", "2f", 0.5, 0, 0.5], ["Ta", "1c", 0, 0, 0.5], ["Se", "4n", 0.2507, 0.2507, 0.3011]], "relaxed_in": "r²SCAN+rVV10", "starting_structure": "a calculated one from the Open Quantum Materials Database"}, "values": {"band_gap_eV": 2.45, "gap_type": "indirect", "valence_top_at": "M", "conduction_bottom_at": "X", "least_direct_gap_eV": 2.88, "least_direct_gap_at": "X", "band_gap_with_spin_orbit_eV": 2.43, "least_direct_gap_with_spin_orbit_eV": 2.86}, "ground_state": {"method": "r²SCAN+rVV10", "program": "dft", "energy_above_hull_meV_per_atom": 42, "band_gap_eV": 1.74, "band_gap_with_spin_orbit_eV": 1.72, "magnetic_order": "none"}, "run_times": {"this_property": ["HSE06 single point with band energies, 2 runs (8 atoms): 10 s (3×3×3 k-mesh, bands at 3 k-points) and 25 s (54 k-points, bands at 5 k-points) on 16 vCPUs (AMD EPYC).", "HSE06+SOC single point with band energies (8 atoms, 3×3×3 k-mesh, bands at 3 k-points): 94 s on 16 vCPUs (AMD EPYC).", "Together these used 34 vCPU-minutes."]}}